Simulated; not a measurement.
{"formula": "BaLa2In2S7", "space_group": "Pbam", "property": "relaxed structure and ground state", "method": {"name": "BEEF-vdW", "program": "VASP 6.6.1", "in_general": "The crystal is relaxed with density functional theory in VASP, a plane-wave PAW code, using BEEF-vdW, a nonlocal van der Waals functional that was trained on molecules, solids and surfaces, with spin. DFT starts from a learned potential's guess (PET-MAD or PET-OMat) where that lies near the starting structure, and from the starting structure too where the guess goes far. A few collinear magnetic orders are tried wherever a moment survives, and the relaxation keeps the starting symmetry unless such an order lowers it. All this is at 0 K, for perfectly ordered crystals, without zero-point energy, spin–orbit coupling or a Hubbard U. VASP gives the energies, forces and stresses, and our own optimiser moves the atoms and the cell, with the stress corrected for the finite cutoff."}, "values": {"volume_Å3_per_atom": 25.42, "density_g_per_cm3": 4.73, "formation_energy_eV_per_atom": -1.602, "band_gap_eV": 1.42, "least_direct_gap_eV": 1.42, "magnetic_order": "none"}, "structure": {"cell": {"a": 11.785, "b": 12.6, "c": 4.108}, "sites": [["Ba", "2a", 0, 0, 0], ["La", "4g", 0.1191, 0.3559, 0], ["In", "4h", 0.2096, 0.6225, 0.5], ["S", "2d", 0, 0.5, 0.5], ["S", "4g", 0.1396, 0.7159, 0], ["S", "4h", 0.0853, 0.1958, 0.5], ["S", "4h", 0.2139, 0.9378, 0.5]], "relaxed_in": "BEEF-vdW", "starting_structure": "a calculated one from the Open Quantum Materials Database", "before_relaxation": {"space_group": "Pbam", "cell": {"a": 11.69, "b": 12.489, "c": 4.09}, "sites": [["Ba", "2a", 0, 0, 0], ["La", "4g", 0.1188, 0.3562, 0], ["In", "4h", 0.2098, 0.622, 0.5], ["S", "2d", 0, 0.5, 0.5], ["S", "4g", 0.1402, 0.7166, 0], ["S", "4h", 0.0841, 0.1959, 0.5], ["S", "4h", 0.2139, 0.9366, 0.5]]}}, "notes_on_the_results": {"notes": ["Relaxed BaLa₂In₂S₇: space group Pbam, 24 atoms in the primitive cell, 25.42 Å³ per atom, 4.73 g/cm³", "Neighbours: Ba has 10 S (4 at 3.34, 4 at 3.36 and 2 at 3.94 Å). La has 8 S at 2.91 to 3.35 Å. In has 5 S (4 at 2.50 to 2.59 and 1 at 2.91 Å). S1 has 2 In at 2.91 Å and 4 La at 3.08 Å. S2 has 2 In at 2.51 Å (110° apart), 2 La at 3.18 and 3.35 Å and 1 Ba at 3.94 Å. S3 and S4 have 1 In at 2.50 to 2.59 Å, 2 La at 2.91 to 3.03 Å and 2 Ba at 3.34 to 3.36 Å.", "Formation energy: −1.602 eV per atom, from bcc Ba (space group Im-3m), double hcp La (space group P6_3/mmc), tetragonal In (space group I4/mmm) and orthorhombic S₈ (space group Fddd).", "Magnetism: no moments survive from a start with parallel spins.", "Band gap (BEEF-vdW): 1.42 eV, direct, at Γ."]}, "run_times": {"this_calculation": ["The learned potential PET-MAD, first guess at the structure, which DFT may not use (24 atoms): 12 s on 4 vCPUs (AMD EPYC).", "VASP, BEEF-vdW single point, 2 runs (24 atoms): 6.1 min (12 k-points, spin-polarised, light settings) and 6.7 min (40 k-points) on 32 vCPUs (AMD EPYC).", "The learned potential PET-OMat, finite-difference Hessian to precondition DFT's relaxation (24 atoms): 12 s on 4 vCPUs (AMD EPYC).", "VASP, BEEF-vdW relaxation (24 atoms, 12 k-points, 4 steps): 9.7 min on 32 vCPUs (AMD EPYC).", "VASP, BEEF-vdW single point with band energies (24 atoms, 20 k-points, bands at 58 k-points): 21 min on 32 vCPUs (AMD EPYC).", "Together these used 23 vCPU-hours."]}}